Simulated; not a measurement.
{"material": "amorphous Nb₀.₈B₀.₂O₂.₃ on GaN", "family": "amorphous insulators on GaN and silicon carbide", "design": {"channel": "GaN", "host": "Nb", "guest": "B", "share": 0.2, "nitrogen": 0}, "what": "one cell of amorphous Nb₀.₈B₀.₂O₂.₃", "formula": "Nb24B6O69", "method": "Quenched from the melt with the learned potential PET-MAD, which also gave the vibrations, and relaxed with its cell in r²SCAN (our DFT code). The gap with vibrations is from one snapshot, so its difference from the gap at rest is noisy. A gap is at Γ. It passes over one filled level for every 20 anions, and up to as many empty ones that are spread over fewer than ten atoms. Our DFT code is version 0.2.0, and VASP is version 6.6.1, in our patched build r10. PET-MAD gives forces in two ways, as the gradient of its energy and by a quicker direct prediction, which needn't agree with it. This cell was quenched with the gradient, and the glasses in the method's own check against measurements with the direct forces. The optical permittivity is from r²SCAN in VASP.", "check_against_measurements": {"summary": "Barriers for holes were compared with 18 photoemission values from three groups, mostly of simple oxides on GaN. A change of insulator within one group's values was 0.63 eV off, against 1.03 eV for predicting no change, but among the metal oxides alone it was hardly better than predicting no change. Barriers for electrons failed the same check (1.6 eV off, no better than no change), and oxynitrides, the interface's own dipole and the other properties are unchecked.", "properties": {"barrier for holes": {"bar": "missed, with an error in a change of 0.63 eV, where 0.5 was allowed and predicting no change gives 1.03", "least_change_taken_as_resolved": "0.65 eV"}}, "failed": {"barrier for electrons": "an error in a change of 1.63 eV, against a bar of 0.50 and 1.60 for predicting no change"}}, "known_limit": "Against 12 measured cases on GaN and SiC, ten of this method's conduction edges were within about 0.8 eV, as often high as low. MgO's was about 3 eV too low, and that of an oxide of Al and Ti 1.5 eV too high. So a change in the barrier for electrons between insulators was no better than predicting none.", "caveats": ["By our own rule, a cell is partly crystallised if its cations' strongest Bragg peak is over half a perfect crystal's. Glassy ones have 0.15 to 0.4 of it, and some lie between.", "The hybrid's gaps of these glasses can miss those of real films by about 2 eV either way. Silica's is 9.9 eV against a measured 8.9 (Afanas'ev and Stesmans, 2000), and MgO's barriers on GaN are 2.3 eV for holes and 0.1 for electrons, against a measured 1.2 and 2.8 (Supardan and colleagues, 2019)."], "quench_ps": 13.8, "partly_crystallised": false, "density_g_cm3": 3.285, "optical_permittivity_zz": 3.528, "gap_ev": {"r2scan": 3.265, "hse06": 4.296, "dielectric_dependent_pbe0": 5.361, "dielectric_dependent_pbe0_with_vibrations": 5.264}, "cations": {"B": {"anions_around": 2.833, "median_bond_angstrom": 1.367}, "Nb": {"anions_around": 5.208, "median_bond_angstrom": 1.93}}, "largest_force_left_ev_angstrom": 0.033, "structure_from_learned_potential": {"lattice_angstrom": [[12.015, 0.0, 0.0], [0.0, 12.015, 0.0], [0.0, 0.0, 12.015]], "sites_fractional": [["O", 0.9043, 0.5577, 0.611], ["Nb", 0.116, 0.1473, 0.2125], ["Nb", 0.3857, 0.6806, 0.8244], ["O", 0.7821, 0.0452, 0.5239], ["O", 0.6578, 0.886, 0.7471], ["O", 0.4514, 0.1033, 0.0233], ["O", 0.5716, 0.7066, 0.5123], ["B", 0.9645, 0.9325, 0.261], ["O", 0.9737, 0.8404, 0.1964], ["O", 0.7184, 0.6423, 0.7096], ["Nb", 0.0036, 0.6853, 0.2336], ["O", 0.2707, 0.5908, 0.9399], ["O", 0.2304, 0.2374, 0.9034], ["O", 0.3504, 0.8522, 0.1525], ["O", 0.8316, 0.6728, 0.9419], ["Nb", 0.3846, 0.354, 0.4901], ["O", 0.3654, 0.609, 0.1125], ["O", 0.5383, 0.9056, 0.1047], ["Nb", 0.6372, 0.7556, 0.6505], ["O", 0.6746, 0.1424, 0.3731], ["O", 0.6184, 0.6898, 0.0869], ["Nb", 0.8898, 0.8931, 0.5152], ["O", 0.2457, 0.0633, 0.1637], ["O", 0.4882, 0.7024, 0.2764], ["Nb", 0.878, 0.6024, 0.7545], ["O", 0.2828, 0.0739, 0.7108], ["O", 0.2671, 0.611, 0.7383], ["O", 0.2273, 0.2873, 0.188], ["Nb", 0.9871, 0.5002, 0.481], ["O", 0.9952, 0.7831, 0.5101], ["Nb", 0.716, 0.9915, 0.8462], ["O", 0.3161, 0.8246, 0.791], ["O", 0.4229, 0.2851, 0.2204], ["O", 0.3011, 0.36, 0.3546], ["O", 0.6308, 0.3706, 0.3009], ["O", 0.8417, 0.6645, 0.1833], ["O", 0.7291, 0.8814, 0.1433], ["Nb", 0.7769, 0.33, 0.8129], ["O", 0.1189, 0.6008, 0.5403], ["O", 0.0738, 0.6228, 0.1273], ["O", 0.4506, 0.4172, 0.6291], ["Nb", 0.4531, 0.7418, 0.1194], ["B", 0.8407, 0.7707, 0.882], ["O", 0.1105, 0.4014, 0.4572], ["O", 0.1262, 0.7375, 0.3342], ["Nb", 0.1562, 0.7358, 0.485], ["Nb", 0.1851, 0.3198, 0.0216], ["O", 0.6469, 0.3677, 0.739], ["Nb", 0.5837, 0.1842, 0.9856], ["O", 0.3191, 0.7126, 0.4624], ["O", 0.279, 0.2721, 0.5823], ["Nb", 0.5677, 0.2455, 0.2821], ["O", 0.3919, 0.2675, 0.7727], ["O", 0.9659, 0.97, 0.6285], ["Nb", 0.76, 0.7387, 0.081], ["O", 0.8627, 0.2543, 0.7106], ["O", 0.5309, 0.3147, 0.9287], ["O", 0.0752, 0.2157, 0.0745], ["O", 0.9803, 0.169, 0.5311], ["O", 0.033, 0.5931, 0.7918], ["Nb", 0.038, 0.2649, 0.4182], ["Nb", 0.954, 0.1223, 0.6775], ["O", 0.4418, 0.9107, 0.6049], ["Nb", 0.3965, 0.0132, 0.1456], ["O", 0.624, 0.2083, 0.1337], ["B", 0.728, 0.0947, 0.4486], ["O", 0.6152, 0.1076, 0.835], ["Nb", 0.2476, 0.227, 0.7329], ["B", 0.3125, 0.5417, 0.0372], ["O", 0.7483, 0.2518, 0.9369], ["B", 0.6458, 0.9385, 0.0892], ["Nb", 0.166, 0.5197, 0.8208], ["Nb", 0.3129, 0.9221, 0.6686], ["O", 0.9076, 0.932, 0.3614], ["O", 0.6725, 0.0188, 0.0111], ["O", 0.1823, 0.3905, 0.7431], ["O", 0.2003, 0.8646, 0.5729], ["Nb", 0.4554, 0.6561, 0.42], ["O", 0.762, 0.8166, 0.5561], ["O", 0.9899, 0.2539, 0.2765], ["Nb", 0.4926, 0.3899, 0.7767], ["O", 0.4663, 0.0634, 0.2624], ["O", 0.0169, 0.027, 0.227], ["O", 0.8864, 0.765, 0.7794], ["O", 0.7917, 0.8585, 0.935], ["B", 0.3191, 0.3132, 0.2526], ["O", 0.4398, 0.5067, 0.4338], ["O", 0.842, 0.4712, 0.8354], ["O", 0.0825, 0.1652, 0.7404], ["O", 0.9624, 0.5773, 0.352], ["O", 0.1078, 0.433, 0.9507], ["O", 0.9068, 0.3728, 0.4637], ["O", 0.484, 0.2562, 0.4419], ["O", 0.4585, 0.5245, 0.8376], ["O", 0.5026, 0.7124, 0.7256], ["O", 0.8436, 0.0511, 0.7905], ["O", 0.4426, 0.7385, 0.958], ["O", 0.1557, 0.1678, 0.3685], ["O", 0.3044, 0.4307, 0.0499]]}, "structure_after_r2scan": {"lattice_angstrom": [[12.024, -0.248, 0.047], [-0.248, 11.94, -0.114], [0.047, -0.114, 11.974]], "sites_fractional": [["O", 0.9097, 0.5534, 0.6229], ["Nb", 0.1118, 0.136, 0.2125], ["Nb", 0.3872, 0.6807, 0.8288], ["O", 0.7657, 0.0127, 0.4753], ["O", 0.6686, 0.8842, 0.7446], ["O", 0.4474, 0.0982, 0.0267], ["O", 0.5654, 0.7048, 0.5202], ["B", 0.9539, 0.9132, 0.238], ["O", 0.9528, 0.8275, 0.1583], ["O", 0.7231, 0.6387, 0.7206], ["Nb", 0.9911, 0.6794, 0.2322], ["O", 0.2751, 0.5866, 0.9454], ["O", 0.2243, 0.2307, 0.9035], ["O", 0.3565, 0.8467, 0.1621], ["O", 0.8497, 0.6902, 0.9552], ["Nb", 0.3881, 0.3571, 0.493], ["O", 0.3808, 0.6042, 0.1127], ["O", 0.5436, 0.9134, 0.1179], ["Nb", 0.6443, 0.7474, 0.6563], ["O", 0.6765, 0.1563, 0.3599], ["O", 0.6294, 0.7118, 0.081], ["Nb", 0.8843, 0.8826, 0.5006], ["O", 0.2417, 0.0557, 0.1702], ["O", 0.5033, 0.7041, 0.2773], ["Nb", 0.8856, 0.6083, 0.766], ["O", 0.2913, 0.0742, 0.718], ["O", 0.2732, 0.5979, 0.7418], ["O", 0.2246, 0.2807, 0.1911], ["Nb", 0.9825, 0.5009, 0.4844], ["O", 1.0, 0.7891, 0.5102], ["Nb", 0.7182, 0.9938, 0.8494], ["O", 0.318, 0.8192, 0.7894], ["O", 0.4215, 0.2931, 0.2216], ["O", 0.2965, 0.3491, 0.3623], ["O", 0.6308, 0.3875, 0.2959], ["O", 0.8265, 0.6572, 0.1952], ["O", 0.7362, 0.8999, 0.1526], ["Nb", 0.7825, 0.3358, 0.8204], ["O", 0.1226, 0.6091, 0.5271], ["O", 0.058, 0.6023, 0.1339], ["O", 0.4636, 0.419, 0.6308], ["Nb", 0.465, 0.745, 0.1217], ["B", 0.8521, 0.7844, 0.8896], ["O", 0.1026, 0.4007, 0.4606], ["O", 0.1142, 0.7539, 0.3208], ["Nb", 0.1564, 0.745, 0.4709], ["Nb", 0.1835, 0.3131, 0.0249], ["O", 0.6553, 0.3666, 0.7432], ["Nb", 0.5814, 0.1827, 0.9859], ["O", 0.3189, 0.7229, 0.4427], ["O", 0.2837, 0.2723, 0.5867], ["Nb", 0.5667, 0.2591, 0.2801], ["O", 0.3865, 0.2845, 0.7797], ["O", 0.9406, 0.9759, 0.6159], ["Nb", 0.7758, 0.7545, 0.0938], ["O", 0.8776, 0.2674, 0.7201], ["O", 0.5345, 0.312, 0.9278], ["O", 0.074, 0.2019, 0.0744], ["O", 0.9522, 0.1728, 0.5243], ["O", 0.0391, 0.5939, 0.8027], ["Nb", 0.0261, 0.2643, 0.4134], ["Nb", 0.9478, 0.1279, 0.6731], ["O", 0.444, 0.9131, 0.607], ["Nb", 0.3946, 0.0107, 0.1518], ["O", 0.6225, 0.2142, 0.133], ["B", 0.7204, 0.0837, 0.4169], ["O", 0.6122, 0.1008, 0.8361], ["Nb", 0.2482, 0.2246, 0.7345], ["B", 0.3209, 0.5371, 0.0392], ["O", 0.7493, 0.2512, 0.9384], ["B", 0.6514, 0.948, 0.0974], ["Nb", 0.1663, 0.513, 0.8278], ["Nb", 0.3159, 0.9218, 0.6713], ["O", 0.9059, 0.8928, 0.3401], ["O", 0.6739, 0.0248, 0.0139], ["O", 0.1716, 0.3835, 0.7468], ["O", 0.2053, 0.8678, 0.5697], ["Nb", 0.455, 0.6611, 0.4177], ["O", 0.767, 0.7936, 0.5515], ["O", 0.9865, 0.2508, 0.2693], ["Nb", 0.5012, 0.3965, 0.7799], ["O", 0.4603, 0.071, 0.2682], ["O", 0.0086, 0.0125, 0.217], ["O", 0.8964, 0.7721, 0.7854], ["O", 0.7991, 0.872, 0.9371], ["B", 0.3165, 0.3101, 0.2566], ["O", 0.4305, 0.5111, 0.4344], ["O", 0.8409, 0.4824, 0.8525], ["O", 0.0865, 0.1576, 0.7221], ["O", 0.9557, 0.582, 0.3598], ["O", 0.1068, 0.4243, 0.958], ["O", 0.8978, 0.3747, 0.4547], ["O", 0.4876, 0.2636, 0.4399], ["O", 0.4681, 0.5298, 0.8448], ["O", 0.5069, 0.7135, 0.7321], ["O", 0.8429, 0.0626, 0.7912], ["O", 0.4434, 0.7473, 0.9619], ["O", 0.1379, 0.1594, 0.3724], ["O", 0.3067, 0.4251, 0.0507]]}, "run_times": ["r²SCAN and HSE06 on the channel's crystal in our DFT code (4 atoms): 11 s on 16 vCPUs (Intel Xeon).", "melt and quench of the insulator on the channel with PET-MAD, 10 runs (289 atoms): 1,001 to 1,635 s each on 16 vCPUs (AMD EPYC, Intel Xeon).", "r²SCAN relaxation of the stack in our DFT code, 10 runs (379 atoms): 459 to 835 s each on 16 vCPUs (AMD EPYC, Intel Xeon).", "melt, quench and vibrations of the glass with PET-MAD, on its energy's gradient, 6 runs (99 atoms): 3,394 to 3,894 s each on 4 vCPUs (AMD EPYC).", "r²SCAN relaxation of the glass in our DFT code, 6 runs (99 atoms): 163 to 403 s each on 16 vCPUs (AMD EPYC).", "levels of the glass in our DFT code, once with HSE06 and twice with dielectric-dependent PBE0, 6 runs (99 atoms): 235 to 502 s each on 16 vCPUs (AMD EPYC)."]}